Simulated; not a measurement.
{"formula": "Hf6Pd7Al16", "space_group": "Fm-3m", "property": "vacancy", "of": {"defect": "Hf vacancy", "charge": 0}, "method": {"name": "r²SCAN supercell, relaxed in a fixed cell", "program": "dft", "known_error": "In 25 pure metals the vacancy's energy was 0.3 eV from the measured one on average and up to 1.1 eV off; no alloy or metallic compound was checked, and of magnetic compounds only two oxides, whose O vacancies were 0.3 and 0.9 eV too high."}, "notes": ["It is in a supercell of 58 atoms that repeats every 8.7 Å.", "In the compound the chemical potential of Hf is at most its element's, and wherever it is lower, the vacancy costs less by as much.", "The values leave out spin–orbit coupling."], "structure": {"cell": {"a": 12.313}, "sites": [["Hf", "24e", 0.3171, 0, 0], ["Pd", "4a", 0, 0, 0], ["Pd", "24d", 0, 0.25, 0.25], ["Al", "32f", 0.1202, 0.1202, 0.1202], ["Al", "32f", 0.3341, 0.3341, 0.3341]], "relaxed_in": "r²SCAN", "starting_structure": "a calculated one from the Materials Project"}, "values": {"formation_energy_with_its_atom_put_in_its_element_eV": 3.33, "the_same_with_no_atom_moved_eV": 3.57, "element_as": "hcp Hf (space group P6_3/mmc)", "change_of_net_moment_muB": 0.0}, "ground_state": {"method": "r²SCAN", "program": "dft", "energy_above_hull_meV_per_atom": 0, "magnetic_order": "none"}, "notes_on_the_results": {"notes": ["Relaxing moves the nearest atoms: 8 Al by up to 0.18 Å inwards; 4 Hf by 0.09 Å outwards; 4 Pd by 0.03 Å outwards.", "A learned potential (PET-OMat) gave DFT its first guess, and found no other low minimum by pushing the atoms around this vacancy."]}, "run_times": {"this_property": ["The learned potential PET-OMat, relaxations of a supercell with a vacancy (57 atoms, 1 defect position): 39 s on 16 vCPUs (AMD EPYC).", "r²SCAN relaxation in a fixed cell, 2 runs (25 k-points): 49 s (58 atoms, 4 steps) and 52 s (57 atoms, 5 steps) on 16 vCPUs (AMD EPYC).", "r²SCAN single point, 5 runs: from 25 s (29 atoms, 400 k-points) to 3.7 min (57 atoms, 200 k-points) on 16 vCPUs (AMD EPYC), summing to 7.5 min.", "r²SCAN single point (29 atoms, 50 k-points): 23 s on 4 vCPUs (AMD EPYC).", "Together these used 2.6 vCPU-hours.", "Its runs, timed or not, include those on the perfect crystal, but not any shared ones behind its element's energy."]}}